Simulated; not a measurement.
{"formula": "Li2O", "space_group": "P4_2/mnm", "property": "Seebeck coefficient against doping and temperature", "of": {"carriers": "electrons"}, "method": {"name": "Boltzmann equation at a constant relaxation time, on HSE06's bands with spin–orbit coupling, as our own script fitted them to its levels and r²SCAN's", "program": "The DFT code and BoltzTraP2 26.3.1", "known_error": "In our only tests with gaps over 1 eV in r²SCAN, on three oxides and TiCoSb, whose gaps reach 2.2 eV, it fell short of all 14 measured coefficients, typically by a third."}, "notes": ["BoltzTraP2 interpolated the bands from 141 k-points that symmetry leaves distinct, and misses further points near the edges by about 1 meV.", "Each mass is that of one parabolic band with as many electrons and the same conductivity or Seebeck coefficient.", "The values without an axis are for grains of all orientations side by side.", "While one sign of carrier conducts, the coefficient depends on how the relaxation time changes with energy, and not on its length. The second set of values has scattering in proportion to the density of states, which in doped crystals missed measurements by more, nearly always falling short, and sometimes had the wrong sign.", "The highest power factor is sought among the dopings of 10¹⁷ to 10²¹ per cm³ that give the coefficient the carriers' own sign, and leave the Fermi level within 0.5 eV of the gap.", "Doping only moves the Fermi level in the static crystal's bands, which is crude at 10²¹ per cm³. Phonon drag and polarons are left out, and whether the crystal can be so doped or so heated isn't calculated.", "The remaining notes are on the crystal's structure and ground state.", "The gap in r²SCAN is typically 20 to 30% too narrow, by our tests."], "values": {"net_doping_per_cm3": [1e+18, 1e+19, 1e+20, 1e+21], "seebeck_coefficient_microvolt_per_K": {"300 K": [-483, -289, -118, -30], "600 K": [-576, -379, -192, -59], "900 K": [-631, -433, -240, -85]}, "seebeck_coefficient_with_scattering_by_density_of_states_microvolt_per_K": {"300 K": [-416, -228, -84, -17], "600 K": [-521, -325, -147, -34], "900 K": [-578, -380, -192, -53]}, "seebeck_coefficient_by_axis_microvolt_per_K": {"a": {"300 K": [-483, -289, -118, -29], "600 K": [-576, -379, -192, -58], "900 K": [-630, -432, -240, -85]}, "c": {"300 K": [-482, -288, -118, -30], "600 K": [-577, -380, -192, -60], "900 K": [-632, -434, -242, -88]}}, "conductivity_over_relaxation_time_1e18_per_ohm_m_s": {"300 K": [0.048, 0.48, 4.7, 43], "600 K": [0.047, 0.47, 4.6, 43], "900 K": [0.046, 0.46, 4.5, 42]}, "conductivity_over_relaxation_time_by_axis_1e18_per_ohm_m_s": {"a": {"300 K": [0.056, 0.56, 5.6, 51], "600 K": [0.055, 0.55, 5.5, 50], "900 K": [0.054, 0.54, 5.3, 49]}, "c": {"300 K": [0.031, 0.31, 3.0, 28], "600 K": [0.03, 0.3, 3.0, 28], "900 K": [0.029, 0.29, 2.9, 28]}}, "fermi_level_above_the_conduction_band_bottom_eV": {"300 K": [-0.07, -0.01, 0.08, 0.37], "600 K": [-0.21, -0.09, 0.06, 0.36], "900 K": [-0.37, -0.19, 0.01, 0.35]}, "conductivity_mass_in_electron_masses": {"300 K": [0.59, 0.59, 0.6, 0.65], "600 K": [0.6, 0.6, 0.61, 0.66], "900 K": [0.62, 0.62, 0.62, 0.67]}, "seebeck_mass_in_electron_masses": {"300 K": [0.92, 0.93, 0.95, 0.99], "600 K": [0.95, 0.95, 0.96, 0.99], "900 K": [0.96, 0.97, 0.97, 1.0]}, "highest_power_factor_over_relaxation_time_1e10_W_per_m_K2_s": {"300 K": 6.7, "600 K": 19, "900 K": 34}, "doping_at_that_power_factor_per_cm3": {"300 K": 9e+19, "600 K": 2e+20, "900 K": 4e+20}, "seebeck_coefficient_at_that_power_factor_microvolt_per_K": {"300 K": -128, "600 K": -130, "900 K": -133}, "gap_of_these_bands_eV": 5.2}, "structure": {"cell": {"a": 4.278, "c": 3.06}, "sites": [["Li", "4f", 0.3122, 0.3122, 0], ["O", "2a", 0, 0, 0]], "relaxed_in": "r²SCAN", "starting_structure": "a calculated one from the Open Quantum Materials Database"}, "ground_state": {"method": "r²SCAN", "program": "dft", "energy_above_hull_meV_per_atom": 73, "magnetic_order": "none"}, "notes_on_the_results": {"notes": ["The bands are r²SCAN's, corrected by a fit to HSE06's own levels at 68 k-points. Near the edges the fit misses a point that is left out of it by about 6 meV, on average.", "The bands have a gap of 5.20 eV, against a gap of 4.24 eV in r²SCAN with spin–orbit coupling.", "Within 0.3 eV of their bottom, the conduction bands have minima at Γ (one valley) and at Γ (one valley, 0.02 eV higher).", "The remaining notes are on the crystal's structure and ground state.", "The crystal lies 73 meV per atom above another structure of this formula, a measured one (COD 4121514) in space group Fm-3m."]}, "run_times": {"this_property": ["r²SCAN+SOC single point with band energies, 5 runs (6 atoms, 160 k-points): from 8 s (bands at 8 k-points) to 18 s (bands at 80 k-points) on 4 vCPUs (Intel Xeon), summing to 66 s.", "Gaussian-process model of a hybrid's correction to the bands, 3 runs: 1 to 2 s each on 4 vCPUs (AMD EPYC), summing to 4 s.", "HSE06+SOC single point with band energies, 2 runs (6 atoms, 108 k-points, light settings): 10 s (bands at 20 k-points) and 26 s (bands at 28 k-points) on 16 vCPUs.", "BoltzTraP2, band interpolation and Boltzmann transport (6 atoms, 6 bands, 141 irreducible k-points): 7 s on 4 vCPUs (AMD EPYC).", "BoltzTraP2, band interpolation and search for valleys (6 atoms, 6 bands, 141 irreducible k-points): 3 s on 4 vCPUs (AMD EPYC).", "Together these used 15 vCPU-minutes."]}}